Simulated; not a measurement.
{"formula": "Mn13Al4Sb2Si2O28", "space_group": "C2/m", "property": "electric field gradients and quadrupole couplings", "method": {"name": "r²SCAN+U (U = 1.7 eV on Mn)", "program": "dft", "known_error": "In our tests on 74 crystals, none a known magnet or with a U, 83 quadrupole couplings lay typically 10% from the measured ones, but small ones can be far off, and in four salts with nearly degenerate d orbitals Fe's Mössbauer splittings were mostly 1.6 to 3 times too large."}, "notes": ["The gradients are for atoms at rest. Vzz is the tensor's principal value of largest size. A coupling is the size of eQVzz/h, for the isotope's tabulated quadrupole moment Q (Stone, IAEA, INDC(NDS)-0833, 2021). A site's number counts its element's sites in the structure's order.", "Spin–orbit coupling is left out, which can move the gradients at and beside Sb. In our tests it moved some heavy elements' by next to nothing, and Bi's in Bi₂Se₃ by over half.", "The remaining notes are on the crystal's structure and ground state.", "In our tests on oxides of divalent Mn or Ni, the gap in r²SCAN with a U was mostly too narrow, by up to 1.8 eV.", "r²SCAN+U can choose the wrong magnetic order, or give one to a crystal that really has none."], "caution": "Some of these results are doubtful; see the notes after them.", "values": {"sites": {"Mn1": {"Vzz_1e21_V_per_m2": -3.69, "asymmetry": 0.88, "isotope": "55Mn", "quadrupole_coupling_size_MHz": 29.4, "highest_NQR_line_MHz": 7.94}, "Mn2": {"Vzz_1e21_V_per_m2": 3.34, "asymmetry": 0.33, "isotope": "55Mn", "quadrupole_coupling_size_MHz": 26.6, "highest_NQR_line_MHz": 7.83}, "Mn3": {"Vzz_1e21_V_per_m2": 3.19, "asymmetry": 0.88, "isotope": "55Mn", "quadrupole_coupling_size_MHz": 25.5, "highest_NQR_line_MHz": 6.87}, "Mn4": {"Vzz_1e21_V_per_m2": -3.6, "asymmetry": 0.63, "isotope": "55Mn", "quadrupole_coupling_size_MHz": 28.8, "highest_NQR_line_MHz": 8.08}, "Mn5": {"Vzz_1e21_V_per_m2": -2.09, "asymmetry": 0.36, "isotope": "55Mn", "quadrupole_coupling_size_MHz": 16.7, "highest_NQR_line_MHz": 4.88}, "Al": {"Vzz_1e21_V_per_m2": 1.67, "asymmetry": 0.34, "isotope": "27Al", "quadrupole_coupling_size_MHz": 5.92, "highest_NQR_line_MHz": 1.74}, "Sb": {"Vzz_1e21_V_per_m2": -5.95, "asymmetry": 0.55, "Vzz_axis": "towards a neighbouring O", "isotope": "121Sb", "quadrupole_coupling_size_MHz": 78.1, "highest_NQR_line_MHz": 22.3}, "Si": {"Vzz_1e21_V_per_m2": 0.7, "asymmetry": 0.34}, "O1": {"Vzz_1e21_V_per_m2": -6.13, "asymmetry": 0.77, "isotope": "17O", "quadrupole_coupling_size_MHz": 3.79, "highest_NQR_line_MHz": 1.04}, "O2": {"Vzz_1e21_V_per_m2": 4.17, "asymmetry": 0.16, "isotope": "17O", "quadrupole_coupling_size_MHz": 2.58, "highest_NQR_line_MHz": 0.77}, "O3": {"Vzz_1e21_V_per_m2": -4.94, "asymmetry": 0.4, "isotope": "17O", "quadrupole_coupling_size_MHz": 3.06, "highest_NQR_line_MHz": 0.89}, "O4": {"Vzz_1e21_V_per_m2": 4.75, "asymmetry": 0.72, "isotope": "17O", "quadrupole_coupling_size_MHz": 2.94, "highest_NQR_line_MHz": 0.814}, "O5": {"Vzz_1e21_V_per_m2": -1.79, "asymmetry": 0.5, "isotope": "17O", "quadrupole_coupling_size_MHz": 1.11, "highest_NQR_line_MHz": 0.319}, "O6": {"Vzz_1e21_V_per_m2": 6.0, "asymmetry": 0.42, "isotope": "17O", "quadrupole_coupling_size_MHz": 3.71, "highest_NQR_line_MHz": 1.08}, "O7": {"Vzz_1e21_V_per_m2": 7.25, "asymmetry": 0.16, "isotope": "17O", "quadrupole_coupling_size_MHz": 4.49, "highest_NQR_line_MHz": 1.34}, "O8": {"Vzz_1e21_V_per_m2": 7.5, "asymmetry": 0.28, "isotope": "17O", "quadrupole_coupling_size_MHz": 4.64, "highest_NQR_line_MHz": 1.37}}}, "structure": {"cell": {"a": 5.576, "b": 22.897, "c": 9.106, "beta": 100.77}, "sites": [["Mn", "2a", 0, 0, 0], ["Mn", "4g", 0, 0.2873, 0], ["Mn", "4g", 0, 0.4273, 0], ["Mn", "8j", 0.2166, 0.1455, 0.6435], ["Mn", "8j", 0.2229, 0.4297, 0.6515], ["Al", "8j", 0.2366, 0.2849, 0.6814], ["Sb", "4g", 0, 0.1411, 0], ["Si", "4i", 0.2361, 0, 0.6894], ["O", "4i", 0.0589, 0, 0.3522], ["O", "4i", 0.3129, 0, 0.8717], ["O", "8j", 0.0826, 0.2748, 0.3533], ["O", "8j", 0.1537, 0.4413, 0.3791], ["O", "8j", 0.1692, 0.1516, 0.3997], ["O", "8j", 0.1883, 0.2072, 0.1184], ["O", "8j", 0.1936, 0.0778, 0.1151], ["O", "8j", 0.2381, 0.3547, 0.1206]], "relaxed_in": "r²SCAN+U (U = 1.7 eV on Mn)", "starting_structure": "a calculated one from the Materials Project"}, "ground_state": {"method": "r²SCAN+U", "program": "dft", "energy_above_hull_meV_per_atom": 0, "magnetic_order": "ferrimagnetic", "kind_of_order_is_decided_in_this_method": false}, "notes_on_the_results": {"notes": ["By Löwdin's projections, Sb's p orbital along the axis of Vzz holds 0.61 electrons, and the two across it 0.60 each on average. These counts move charge from anions to cations, so they compare only between sites with like neighbours, and to about 0.03 electron. In our tests an imbalance of under 0.2 electron followed the gradient poorly.", "The gradients are those of the magnetic state, whose order, uneven filling of the orbitals or slight distortion can give a site a gradient or an asymmetry that the structure's symmetry forbids. Where it makes a site's atoms differ, the largest is given. Vzz runs from −2.09 to −2.01 at Mn5. An NQR line leaves out the hyperfine field of that order, which would split it.", "Where the asymmetry is near 1, Vzz's sign and axis say little.", "The remaining notes are on the crystal's structure and ground state.", "The magnetic order is undecided, since most of the net moment is that of Mn spins, alone or in chains or layers, on which the other spins' couplings largely cancel, and no order was obtained that differs only in that these alternate."]}, "run_times": {"this_property": ["r²SCAN+U single point with electric field gradients (49 atoms, 80 k-points, spin-polarised): 4.0 min on 16 vCPUs (AMD EPYC).", "r²SCAN+U single point (49 atoms, 80 k-points, spin-polarised): 5.0 min on 16 vCPUs (AMD EPYC).", "Together these used 2.4 vCPU-hours."]}}